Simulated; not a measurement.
{"formula": "V4FeRu3", "space_group": "Pmmm", "property": "optical response and colour of a metal", "method": {"name": "r²SCAN", "program": "dft", "known_error": "In our tests on 21 metals, its reflectance near 633 nm missed the measured one by 4 percentage points in the median, but by 19 to 28 in copper, TiN and AuAl₂, and in an earlier test by 38 in VN."}, "notes": ["The spectrum is that of independent particles, without local fields or spin–orbit coupling. The free electrons' damping isn't calculated, but taken as 0.1 eV. The transitions between bands are smeared by 0.1 eV, and their lifetimes, which would smooth peaks and dips, are left out.", "A reflectance is a flat surface's at normal incidence, and the colour is that of its mirror reflection in daylight. They and ε are means over polarisations. The film is free-standing and has that mean ε, and the sunlight is AM1.5G. The sphere is far smaller than the wavelength, and a value for a range is a mean over photon energy. The dip is the lowest clear local minimum from 390 to 750 nm, and its place is only rough.", "These are the figures of the magnetic order that is given, and can change much with that order. The plasma energy and colour can be far off if the moments are false.", "The lowest plasmon is taken as the first energy at which ε₁ rises through zero with an ε₂ under 2, or under 5 if that zero is sharp. The strongest peak of energy loss can lie far higher. Over 8 eV ε₁ often grazes zero, so the plasmon can be many eV wide, and another zero could have counted. Its energy hasn't been tested against measurement.", "The remaining notes are on the crystal's structure and ground state.", "r²SCAN puts the magnetic metals Cr, Fe and Co too low in energy beside many of their compounds, so one that has been made can seem unstable, most of all where that element is among its competing phases.", "r²SCAN can give a metal moments that are too large, or that the real one lacks, and can choose the wrong order."], "structure": {"cell": {"a": 2.972, "b": 4.218, "c": 8.399}, "sites": [["V", "1a", 0, 0, 0], ["V", "1c", 0, 0, 0.5], ["V", "2r", 0, 0.5, 0.2416], ["Fe", "1f", 0.5, 0.5, 0], ["Ru", "1h", 0.5, 0.5, 0.5], ["Ru", "2s", 0.5, 0, 0.2487]], "relaxed_in": "r²SCAN", "starting_structure": "a calculated one from the Alexandria database"}, "values": {"unscreened_plasma_energy_of_free_electrons_eV": 4.69, "least_unscreened_plasma_energy_over_polarisations_eV": 4.02, "polarisation_of_plasmon_and_onset": "along a", "lowest_plasmon_eV": 10.93, "interband_onset_eV": null, "reflectance_percent": {"450 nm": 63, "550 nm": 57, "633 nm": 56, "650 nm": 56}, "permittivity_at_633_nm": {"ε1": 9.0, "ε2": 29}, "dip_in_reflectance": {"wavelength_nm": 610, "reflectance_percent": 56}, "interband_ε2": {"0.5 eV": 63, "0.75 eV": 58, "1 eV": 43, "1.25 eV": 36, "1.5 eV": 32, "2 eV": 29, "3 eV": 32, "5 eV": 12}, "colour_CIELAB": {"L*": 80, "a*": 0, "b*": -5, "C*": 5}, "sunlight_absorbed_by_an_opaque_piece_percent": 38, "daylight_through_a_10_nm_film_percent": 13, "width_of_hyperbolic_range_eV": 0.0, "absorption_of_a_small_sphere_in_water_um2_per_um3": {"400 to 700 nm": 7.2, "700 to 1350 nm": 4.0}, "mean_interband_ε2_from_800_to_2500_nm": 45}, "ground_state": {"method": "r²SCAN", "program": "dft", "energy_above_hull_meV_per_atom": 57, "magnetic_order": "ferrimagnetic"}, "notes_on_the_results": {"notes": ["The free electrons' plasma energy is 4.69 eV (5.0 along a, 4.9 along b and 4.0 along c). The plasmon is given for light polarised along a, where the crystal conducts best. That polarisation's ε₁ first rises through zero at 1.24 eV, but with an ε₂ of 36 that is too damped to count as a plasmon. The lowest zero that is sharp, or has little loss, is the plasmon at 10.93 eV.", "Up to 8 eV, the mean ε₂ of the transitions between bands has a local peak of 37 at 2.6 eV. For light polarised along a, the ε₂ of the transitions between bands is already over 1 at 0.3 eV, the lowest energy that is looked at, so no onset is given. A clear window, in which it stays under 1 just above the plasmon, is looked for only where the plasmon lies under 5 eV.", "The absorption of a small sphere of it in water has no strong, clear peak between 0.5 and 5 eV, but rises to 35 μm² per μm³ by 5 eV. The sphere's plasmon needs ε₁ near −3.5 and a small ε₂.", "From 2.72 eV to 2.84 eV, ε₁ is negative for one polarisation and positive for another. But to count as hyperbolic it has to be larger in size than ε₂ in both, and no such range is 0.05 eV wide. Within that stretch it comes nearest at 2.79 eV, where ε is −1.8 + 36i along a, −1.1 + 36i along b and 1.7 + 37i along c."]}, "run_times": {"this_property": ["r²SCAN single point with independent-particle optics (8 atoms, 1,008 k-points, 504-point k-mesh for the optics, 136 bands, k·p interpolation between the k-points, spin-polarised): 61 s on 16 vCPUs (AMD EPYC)."]}}